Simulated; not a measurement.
{"formula": "CaAuZnSi2", "space_group": "I-4m2", "property": "relaxed structure and formation energy", "method": {"name": "r²SCAN", "program": "our DFT code", "known_error": "On alloys and other crystals with few anions or none in our tests, it missed measured formation enthalpies by 0.05 eV per atom and volumes by 1.5% on average. Its competing phases and elements may have used any of our builds. Put on one zero, their energies agreed within 0.13 meV per atom in nine of ten, but about one magnetic run in fifty ended in another state."}, "notes": ["A learned potential took the relaxation's first steps, and DFT finished it. No distortion of lower symmetry was looked for, except any that an order of spins or orbitals brings, so the crystal may be unstable against one.", "The values with spin–orbit coupling rest on a further run, with no atom moved. All the others leave it out. In our tests on six compounds, our DFT code and VASP differed by 0.01 eV per atom on average in the coupling's effect on the formation energy.", "The hull is built from a list of measured and predicted phases of these elements, in the same method. Most of those were relaxed by a learned potential and then loosely by DFT, which in a few left the potential's cell as it was.", "In our tests the cohesive energies of 22 transition metals missed by 0.4 eV per atom on average, and a compound carries its elements' errors in proportion.", "The states at the Fermi level are averaged over about 0.1 eV.", "The formation energy is relative to fcc Ca, fcc Au, hcp Zn and diamond Si.", "Our list of phases has no other structure of this formula, so none was compared."], "structure": {"cell": {"a": 4.19, "c": 10.347}, "sites": [["Ca", "2a", 0, 0, 0], ["Au", "2c", 0, 0.5, 0.25], ["Zn", "2d", 0, 0.5, 0.75], ["Si", "4e", 0, 0, 0.3879]], "relaxed_in": "r²SCAN", "before_relaxation": {"source": "a calculated one from the Open Quantum Materials Database", "space_group": "I-4m2", "cell": {"a": 4.217, "c": 10.415}, "sites": [["Ca", "2a", 0, 0, 0], ["Au", "2c", 0, 0.5, 0.25], ["Zn", "2d", 0, 0.5, 0.75], ["Si", "4e", 0, 0, 0.3885]]}}, "values": {"formation_energy_eV_per_atom": -0.463, "energy_above_hull_meV_per_atom": 10, "cohesive_energy_eV_per_atom": 3.73, "band_gap_eV": 0.0, "states_at_fermi_level_per_eV_per_atom": 0.2, "unenhanced_sommerfeld_coefficient_mJ_per_K2_per_mol_of_atoms": 0.48, "density_g_per_cm3": 6.56, "volume_Å3_per_atom": 18.16, "magnetic_order": "none", "formation_energy_with_spin_orbit_eV_per_atom": -0.476, "band_gap_with_spin_orbit_eV": 0.0, "states_at_fermi_level_with_spin_orbit_per_eV_per_atom": 0.2, "dimensions_of_bonding": 3, "is_polar": false, "nearest_neighbours_Å": {"Si–Si": 2.32, "Au–Si": 2.53, "Zn–Si": 2.53, "Ca–Si": 3.18}, "neighbours": {"Ca": "8 Si at 3.18 Å, 4 Au at 3.33 Å and 4 Zn at 3.33 Å", "Au": "4 Si at 2.53 Å, 4 Zn at 2.96 Å and 4 Ca at 3.33 Å", "Zn": "4 Si at 2.53 Å, 4 Au at 2.96 Å and 4 Ca at 3.33 Å", "Si": "1 Si at 2.32 Å, 2 Au at 2.53 Å, 2 Zn at 2.53 Å and 4 Ca at 3.18 Å"}, "lowest_mixture_of_other_formulas": [{"formula": "Ca2AuSi3", "space_group": "Fmmm", "share_of_atoms": 0.526, "formation_energy_eV_per_atom": -0.688, "structure_is_by_analogy": true}, {"formula": "CaAu4Zn9", "space_group": "I4/mcm", "share_of_atoms": 0.246, "formation_energy_eV_per_atom": -0.314, "structure_is_by_analogy": true}, {"formula": "Si", "share_of_atoms": 0.137}, {"formula": "CaAu6Zn6", "space_group": "Immm", "share_of_atoms": 0.091, "formation_energy_eV_per_atom": -0.368, "structure_is_from": "OQMD"}], "energy_above_that_mixture_meV_per_atom": 10}, "notes_on_the_results": {"notes": ["No lower state came from starting with parallel spins."]}, "run_times": {"relaxation_and_ground_state": ["The learned potential PET-MAD, first guess at the structure, which DFT may not use (5 atoms): 16 s on 4 vCPUs (AMD EPYC).", "Our DFT code, r²SCAN single point, 5 runs (5 atoms): from 6 s (400 k-points, light settings) to 14 s (972 k-points) on 4 vCPUs (AMD EPYC), summing to 48 s.", "Our DFT code, r²SCAN relaxation, 2 runs (5 atoms): 12 s (400 k-points, 5 steps) and 13 s (972 k-points, 3 steps) on 4 vCPUs (AMD EPYC).", "Our DFT code, r²SCAN single point with band energies (5 atoms, 512 k-points, bands at 210 k-points): 22 s on 4 vCPUs (AMD EPYC).", "Our DFT code, r²SCAN single point with density of states (5 atoms, 243 k-points, 1,944-point k-mesh for the density of states): 13 s on 4 vCPUs (AMD EPYC).", "Our DFT code, r²SCAN+SOC single point with density of states (5 atoms, 243 k-points, 1,944-point k-mesh for the density of states): 20 s on 16 vCPUs (AMD EPYC).", "Together these used 14 vCPU-minutes."]}}